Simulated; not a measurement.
{"formula": "Rb2ZrF6", "space_group": "P-3m1", "property": "the optical frequencies, with the atoms that move in each", "method": {"name": "lattice dynamics at Γ, starting from the crystal as relaxed in r²SCAN+rVV10", "program": "our DFT code", "run_in": "r²SCAN+rVV10", "as_run": ["Our DFT code calculated the vibrations at Γ from displacements in r²SCAN+rVV10, for the relaxed crystal."], "in_general": "The harmonic frequencies at the zone centre of the primitive cell are calculated in the ground state's own method and magnetic order, for a metal or an insulator. They leave out the longitudinal shift, anharmonicity and the rest of the zone, so they can't show that a crystal is stable. Against 15 or more crystals' measurements, r²SCAN's and HSE06's highest frequency was typically 2 or 3% off, more if soft. Our DFT code gives the force constants, or VASP the forces on displaced atoms, from which our own scripts take them. The scripts impose the crystal's symmetry and the acoustic sum rule, and find the modes."}, "notes": ["Our DFT code calculated the vibrations at Γ from displacements in r²SCAN+rVV10, for the relaxed crystal."], "structure": {"cell": {"a": 6.064, "c": 4.698}, "sites": [["Rb", "2d", "1/3", "2/3", 0.297], ["Zr", "1a", 0, 0, 0], ["F", "6i", 0.1608, 0.8392, 0.7666]], "relaxed_in": "r²SCAN+rVV10", "starting_structure": "a measured one from the Crystallography Open Database"}, "values": {"lowest_optical_vibration_at_Γ_in_cm⁻¹": 55, "highest_vibration_at_Γ_without_the_longitudinal_shift_in_cm⁻¹": 582}, "notes_on_the_results": {"notes": ["Optical vibrations at Γ in cm⁻¹, each with the element that has the largest share of its kinetic energy: 55 (100% F), 82 (100% Rb), 84 (×2, 71% F), 95 (×2, 71% Rb), 98 (55% Rb), 101 (×2, 53% Rb), 150 (×2, 100% F), 157 (100% F), 159 (66% F), 216 (×2, 64% F), 232 (×2, 100% F), 252 (100% F), 469 (×2, 100% F), 495 (77% F), 505 (×2, 71% F), 582 (100% F). In a polar crystal these are the transverse frequencies.", "Each element's frequency in cm⁻¹, if one of its atoms moved in every primitive cell, all in step, with the other atoms held, as a root mean square over sites and directions: Rb 83, Zr 289 and F 305. The root mean square of all the frequencies at Γ, with the three acoustic ones as zero, is 270 cm⁻¹."]}, "run_times": {"this_calculation": ["Our DFT code, r²SCAN+rVV10 finite-difference Γ-point phonons with their ground state (9 atoms, 80 k-points): 3.5 min on 16 vCPUs (AMD EPYC)."]}}